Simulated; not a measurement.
{"formula": "Ag2Zn3Al7", "space_group": "P2/m", "property": "plasma frequency and Fermi velocity", "method": {"name": "r²SCAN", "program": "The DFT code and BoltzTraP2 26.3.1", "known_error": "In our tests on 28 metals, its plasma frequencies missed the measured ones by 13% in the median and were mostly too high, most of all in the magnets Fe and FeSn, at 1.7 and 2.6 times the measured."}, "notes": ["BoltzTraP2 interpolated the bands from 15906 irreducible k-points. The sums over the Fermi surface are at 300 K, without spin–orbit coupling. The plasma frequency is Drude's, unscreened. All electrons are taken to have one mean free path λ, which isn't calculated. Correlations that make electrons heavier are left out."], "structure": {"cell": {"a": 4.733, "b": 2.854, "c": 14.801, "beta": 91.58}, "sites": [["Ag", "2m", 0.2789, 0, 0.7009], ["Zn", "1a", 0, 0, 0], ["Zn", "2n", 0.2534, 0.5, 0.5475], ["Al", "1e", 0.5, 0.5, 0], ["Al", "2m", 0.2355, 0, 0.3908], ["Al", "2m", 0.3425, 0, 0.1584], ["Al", "2n", 0.1454, 0.5, 0.8482]], "relaxed_in": "r²SCAN", "starting_structure": "a calculated one from the Alexandria database"}, "values": {"plasma_frequency_eV": 7.0, "rms_fermi_velocity_1e5_m_per_s": 9.91, "resistivity_times_mean_free_path_1e-16_ohm_m2": 10.5, "lowest_plasma_frequency_eV": 6.15, "highest_plasma_frequency_eV": 7.65, "resistivity_times_mean_free_path_along_best_axis_1e-16_ohm_m2": 9.32, "resistivity_times_mean_free_path_along_worst_axis_1e-16_ohm_m2": 12.7}, "ground_state": {"method": "r²SCAN", "program": "dft", "energy_above_hull_meV_per_atom": 110, "magnetic_order": "none"}, "notes_on_the_results": {"notes": ["The plasma frequency is 7.65 eV at 4° from the normal to the bc plane, 7.13 along b and 6.15 at 4° from c, with a root mean square of 7.00. On their own k-mesh, these sums have 0.32 states per eV and atom at the Fermi level.", "The resistivity times λ is 9.32 × 10⁻¹⁶ Ω m² at 3° from the normal to the bc plane, 10.1 along b and 12.7 at 3° from c, with a harmonic mean of 10.5."]}, "run_times": {"this_property": ["r²SCAN single point with band energies, 27 runs (12 atoms, 224 k-points): from 9 s (bands at 110 k-points) to 74 s (bands at 1,325 k-points) on 16 vCPUs, summing to 11 min.", "BoltzTraP2, band interpolation and Boltzmann transport, 4 runs (12 atoms, 9 bands): from 14 s (110 irreducible k-points) to 36 s (2,074 irreducible k-points) on 4 vCPUs (Intel Xeon), summing to 91 s.", "BoltzTraP2, band interpolation and Boltzmann transport, 2 runs (12 atoms, 9 bands): 2.1 min (5,612 irreducible k-points) and 15 min (15,906 irreducible k-points) on 32 vCPUs.", "Together these used 12 vCPU-hours."]}}